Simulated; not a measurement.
{"formula": "La2PdSb2", "space_group": "P6_3mc", "property": "optical response and colour of a metal", "method": {"name": "r²SCAN+rVV10", "program": "dft", "known_error": "In our tests on 21 metals, its reflectance near 633 nm missed the measured one by 4 percentage points in the median, but by 19 to 28 in copper, TiN and AuAl₂, and in an earlier test by 38 in VN."}, "notes": ["The spectrum is that of independent particles, without local fields or spin–orbit coupling. The free electrons' damping isn't calculated, but taken as 0.1 eV. The transitions between bands are smeared by 0.1 eV, and their lifetimes, which would smooth peaks and dips, are left out.", "A reflectance is a flat surface's at normal incidence, and the colour is that of its mirror reflection in daylight. They and ε are means over polarisations. The film is free-standing and has that mean ε, and the sunlight is AM1.5G. The sphere is far smaller than the wavelength, and a value for a range is a mean over photon energy. The dip is the lowest clear local minimum from 390 to 750 nm, and its place is only rough.", "r²SCAN+rVV10 misplaces the f levels of La, so the transitions from or to them are unreliable."], "caution": "Some of these results are doubtful; see the notes after them.", "values": {"unscreened_plasma_energy_of_free_electrons_eV": null, "polarisation_of_plasmon_and_onset": "none, as they are those of the mean ε", "lowest_plasmon_eV": null, "interband_onset_eV": null, "reflectance_percent": {"450 nm": 37, "550 nm": 38, "633 nm": 41, "650 nm": 42}, "permittivity_at_633_nm": {"ε1": 6.6, "ε2": 12}, "dip_in_reflectance": {"wavelength_nm": 460, "reflectance_percent": 36}, "interband_ε2": {"0.5 eV": 0.06, "0.75 eV": 1.0, "1 eV": 7.9, "1.25 eV": 24, "1.5 eV": 21, "2 eV": 12, "3 eV": 13, "5 eV": 9.1}, "colour_CIELAB": {"L*": 69, "a*": 1, "b*": 2, "C*": 2}, "sunlight_absorbed_by_an_opaque_piece_percent": 56, "daylight_through_a_10_nm_film_percent": 36, "width_of_hyperbolic_range_eV": 0.0, "absorption_of_a_small_sphere_in_water_um2_per_um3": {"400 to 700 nm": 13, "700 to 1350 nm": 3.9}, "mean_interband_ε2_from_800_to_2500_nm": 11}, "structure": {"cell": {"a": 4.62, "c": 15.713}, "sites": [["La", "2b", "1/3", "2/3", 0], ["La", "2b", "1/3", "2/3", 0.2598], ["Pd", "2a", 0, 0, 0.1252], ["Sb", "2a", 0, 0, 0.3805], ["Sb", "2b", "1/3", "2/3", 0.632]], "relaxed_in": "r²SCAN+rVV10", "starting_structure": "a calculated one, made by putting other elements into a structure from the Materials Project or the Crystallography Open Database and relaxing it with the learned potential PET-OMat"}, "ground_state": {"method": "r²SCAN+rVV10", "program": "dft", "energy_above_hull_meV_per_atom": 1, "magnetic_order": "none"}, "notes_on_the_results": {"notes": ["In this method it is a semimetal, whose few free carriers depend on how the Fermi level is smeared. Their plasma energy comes out about 0.9 eV (1.1 across c and 0.5 along c), which is too rough to count as a value, and the plasmon gets none either.", "Up to 8 eV, the mean ε₂ of the transitions between bands has a local peak of 24 at 1.3 eV. It is already over 1 at 0.3 eV, the lowest energy that is looked at, so no onset is given. But it falls under 1 higher up. Counting only energies below 5 eV, it stays there longest from 0.31 eV, and that stretch ends at 0.75 eV.", "At 633 nm, depending on the polarisation, it reflects 40% across c and 44% along c, a contrast of 4 points.", "The absorption of a small sphere of it in water has no strong, clear peak between 0.5 and 5 eV, but rises to 45 μm² per μm³ by 5 eV. The sphere's plasmon needs ε₁ near −3.5 and a small ε₂.", "From 1.73 eV to 1.92 eV, ε₁ is negative for one polarisation and positive for another, and that is the widest of several such stretches. But to count as hyperbolic it has to be larger in size than ε₂ in both, and no such range is 0.05 eV wide. Within that stretch it comes nearest at 1.84 eV, where ε is 8.5 + 12i across c and −0.71 + 16i along c.", "The remaining notes are on the crystal's structure and ground state.", "The ground state's bands, in r²SCAN+rVV10, touch or overlap only slightly, and that functional can close a real gap."]}, "run_times": {"this_property": ["r²SCAN+rVV10 single point with independent-particle optics (10 atoms, 300 k-points, 207 bands, k·p interpolation between the k-points): 3.8 min on 4 vCPUs (AMD EPYC)."]}}